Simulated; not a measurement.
{"formula": "ScMn6Ge6", "space_group": "Immm", "property": "a calculation that gave no result", "of": {"calculation": "magnetocrystalline anisotropy", "settings": {"functional": "r2SCAN", "self-consistent": false}}, "method": {"name": "magnetocrystalline anisotropy, for the crystal as relaxed in r²SCAN", "program": "dft"}, "notes": ["The remaining notes are on the crystal's structure and ground state.", "r²SCAN can give a metal moments that are too large, or that the real one lacks, and can choose the wrong order."], "caution": "The crystal's structure or ground state is in some doubt; see the notes after the results.", "structure": {"cell": {"a": 5.119, "b": 8.103, "c": 8.856}, "sites": [["Sc", "2a", 0, 0, 0], ["Mn", "4h", 0, 0.2455, 0.5], ["Mn", "8k", 0.25, 0.25, 0.25], ["Ge", "4g", 0, 0.3395, 0], ["Ge", "4i", 0, 0, 0.3312], ["Ge", "4j", 0.5, 0, 0.1617]], "relaxed_in": "r²SCAN", "starting_structure": "a calculated one from the Alexandria database"}, "ground_state": {"method": "r²SCAN", "program": "dft", "energy_above_hull_meV_per_atom": 20, "magnetic_order": "ferromagnetic", "kind_of_order_is_decided_in_this_method": false}, "notes_on_the_results": {"notes": ["The anisotropy is not settled, since the spins' response to spin–orbit coupling comes out unstable. An unstable response may be the method's fault, or the calculated collinear order may be no minimum.", "The remaining notes are on the crystal's structure and ground state.", "Another structure of this formula, a measured one (COD 1521310) in space group P6/mmm, lies 18 meV per atom below the crystal.", "The magnetic order is undecided, since the lowest states are too close to rank with confidence."]}, "run_times": {"this_calculation": ["r²SCAN single point with force-theorem magnetic anisotropy, stopped by an error, 3 runs (13 atoms, 300 k-points, spin-polarised): 87 s to 4.5 min each on 16 vCPUs (Intel Xeon), summing to 7.6 min."]}}